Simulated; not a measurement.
{"step": "CH3CH2OH* → CH2CH2OH* + H*", "face": "Pt(111)", "about": "Part of a network of reactions for the thermal atomic layer deposition of Pt on itself. The slab was cut from the crystal at rev-vdW-DF2's lattice (a = 3.954 Å), and is 6.8 Å thick, with its lowest 50% of atoms held. In rev-vdW-DF2's tests of this slab with Cl, CO and an adatom, a finer k-mesh than the energies' moved an energy of adsorption by up to 0.02 eV (1.5%), a wider cell (where the site was the same) by 0.03 eV (1.7%), and more held layers by 0.04 eV (2.7%), where the percentages are of those energies' mean size.", "method": "Plane-wave PAW DFT in our DFT code. rev-vdW-DF2 made the structures and vibrations, from starts that learned potentials proposed, and r²SCAN+rVV10, optB88-vdW and RPBE are single points on those structures. optB88-vdW is close kin to rev-vdW-DF2, so their agreement shows little, and RPBE has no dispersion, so it binds large fragments too weakly. A star marks what is adsorbed. Each fragment is alone in its cell on a clean face, where a film that grows is crowded and rough. Energies are electronic, with no zero-point energy unless they say so. The slab is Pt76, with its lowest 38 atoms held, in a cell of 1.29 nm² by 25 Å, with a dipole correction. Its k-mesh is 2×2 shifted for structures and 3×3 shifted for energies, which are extrapolated from a Gaussian smearing of 0.2 eV. Each energy had a search for lower electronic states. rev-vdW-DF2's also tested for a magnet, and the other methods have spin only where it found one. Wavenumbers are with the slab held still, so by the reduced mass the stretch of a bond to one of its atoms is too low, by up to about half where that atom is much the lighter. Reactants and products are each at their lowest found, and apart, from runs that aren't among those timed here. Free molecules and solids were relaxed in rev-vdW-DF2 too, in cells and meshes of their own, and each method has one cutoff for them and the slab. Atoms count as bonded within 1.22 times the sum of their covalent radii plus 0.1 Å, and hollows of different stacking aren't told apart.", "search": "The learned potential PET-MAD began 18 scans and 40 guesses with the bonds half made, and refined the lowest, which it also tried at 24 other places. Another learned potential climbed from 32 copies of the lowest tops. DFT tried 2 of the lowest paths, and a lower one may exist. Moves between sites and conformers are taken to be faster than the step. One calculator jumped between all these structures, which is the likely cause of any warning on its trajectory's energy.", "known_errors": ["Against 15 barriers of small molecules on Ru, Rh, Ir and NiAl, derived from measurements (three are those of functionals that match molecular beams, one of them RPBE), the mean absolute error was 0.41 eV (46% of the mean size) in rev-vdW-DF2, 0.50 (55%) in r²SCAN+rVV10, 0.35 (39%) in optB88-vdW and 0.16 (18%) in RPBE. On average rev-vdW-DF2 put the 7 from the gas 0.56 eV (77%) too low, the 5 splittings on the surface 0.29 eV (31%) too low and the 3 recombinations 0.28 eV (22%) too high. In rev-vdW-DF2, 29 differences between them of over 0.2 eV (0.87 on average) were 58% off, and 86% had the right sign. So rev-vdW-DF2 missed our pass mark (0.2 eV and 25%, with differences under 50% off and 85% right in sign). RPBE met it. Trends between faces are barely tested. No measured case had a halogen, a precursor or a large ligand, or was on Mo or a silicide.", "A random 162 steps were searched again on PET-MAD alone, about three times as hard and from another seed. In rev-vdW-DF2 its top was over 0.1 eV lower (about 14% of a typical barrier) in 24, and that much higher in 11. Only 10 of the lower ones were converged saddles that lead to the products, and those were at most 0.5 eV lower.", "As a test of the program alone, VASP made r²SCAN+rVV10 single points on the same structures for 1099 steps of smaller fragments without spin. Its barriers differed from our DFT code's by a mean 0.004 eV (0.6% of their mean size), and by at most 0.03."], "outcome": "The top is a saddle that was converged on DFT's forces, with a negative curvature along its mode. DFT relaxations from its two sides gave the structures before and after it. Those could stop at 0.05 eV/Å, so either may be a shelf and no true minimum.", "top_above_the_reactants_eV": {"rev-vdW-DF2": 0.77, "r²SCAN+rVV10": 0.68, "optB88-vdW": 0.89, "RPBE": 1.04, "range": "0.36 eV, 43% of their mean size (0.21 eV without RPBE)"}, "top_above_the_free_molecule_eV": {"rev-vdW-DF2": 0.09, "r²SCAN+rVV10": -0.19, "optB88-vdW": 0.15, "RPBE": 1.15, "range": "1.34 eV, 339% of their mean size (0.34 eV without RPBE)", "signs": "differ"}, "reaction_energy_eV": {"rev-vdW-DF2": -0.12, "r²SCAN+rVV10": -0.3, "optB88-vdW": -0.01, "RPBE": 0.2, "range": "0.50 eV, 317% of their mean size (0.29 eV without RPBE)", "signs": "differ, but only by RPBE's"}, "rates": {"about": "By transition-state theory, at kT/h over the highest in free energy of the top and the two sides, with no tunnelling, diffusion or count of equivalent paths. Where two fragments meet, a constant is per site, and is to be multiplied by both coverages. The adsorbate's atoms vibrate harmonically on a rigid slab, with imaginary modes and those under 50 cm⁻¹ raised to that, which understates the entropy of what is loosely bound.", "°C": [200, 300, 400], "forward": {"rev-vdW-DF2_zero_point_change_to_the_top_eV": -0.13, "rev-vdW-DF2_prefactor_over_the_top_at_300_°C_per_s": "5.6e+11", "log10_rate_constant_per_s": {"rev-vdW-DF2": [5.0, 6.2, 7.0], "r²SCAN+rVV10": [5.8, 6.9, 7.6], "optB88-vdW": [3.7, 5.1, 6.1], "RPBE": [2.1, 3.8, 5.0], "range": [3.7, 3.1, 2.6], "range_without_RPBE": [2.1, 1.8, 1.5]}}, "backward": {"rev-vdW-DF2_zero_point_change_to_the_top_eV": 0.0, "rev-vdW-DF2_prefactor_over_the_top_at_300_°C_per_s": "1.6e+13", "log10_rate_constant_per_s": {"rev-vdW-DF2": [3.7, 5.4, 6.6], "r²SCAN+rVV10": [2.7, 4.6, 5.9], "optB88-vdW": [3.6, 5.3, 6.5], "RPBE": [4.2, 5.8, 6.9], "range": [1.5, 1.2, 1.0], "range_without_RPBE": [1.0, 0.8, 0.7]}}, "from_the_gas": {"about": "Of an ideal gas that is trapped at every collision, and then either leaves or takes this step, on 15 sites a nm².", "collisions_per_site_and_s_at_10_Pa": [12000.0, 11000.0, 10000.0], "log10_chance_per_collision": {"rev-vdW-DF2": [-4.6, -4.5, -4.4], "r²SCAN+rVV10": [-1.7, -2.1, -2.4], "optB88-vdW": [-5.3, -5.1, -4.9], "RPBE": [-16.0, -13.9, -12.4], "range": [14.3, 11.8, 10.0], "range_without_RPBE": [3.6, 3.0, 2.5]}}}, "in_rev-vdW-DF2": {"apart": {"CH3CH2OH*": "O to 1 Pt", "CH2CH2OH*": "C to 1 Pt; O to 1 Pt", "H*": "H to 3 Pt"}, "along_the_path": {"before": {"eV_against_the_top_on_the_structures_mesh": -0.76, "parting_C1–H2_Å": 1.11, "bonded": "O to 1 Pt"}, "top": {"eV_against_the_top_on_the_structures_mesh": 0.0, "parting_C1–H2_Å": 1.47, "bonded": "C to 1 Pt; H to 1 Pt; O to 1 Pt"}, "after": {"eV_against_the_top_on_the_structures_mesh": -0.72, "parting_C1–H2_Å": 2.56, "bonded": "C to 1 Pt; H to 3 Pt; O to 1 Pt"}}, "at_the_top": {"bonds_to_the_slab_Å": {"C1–Pt(s)": [2.26], "H2–Pt(s)": [1.66], "O8–Pt(s)": [2.35]}, "own_bonds_Å": {"C1–H3": 1.1, "C1–H4": 1.1, "C1–C5": 1.51, "C5–H6": 1.11, "C5–H7": 1.1, "C5–O8": 1.44, "O8–H9": 0.98}, "bader_charge_e": 0.21, "bader_charges_e": {"C1": -0.12, "H2": 0.09, "H3": 0.07, "H4": 0.06, "C5": 0.47, "H6": 0.03, "H7": 0.05, "O8": -1.01, "H9": 0.56}, "work_function_eV": {"clean": 5.95, "with_it": 5.01}, "d_band_centre_of_the_bonded_atoms_when_clean_eV": -2.18, "largest_move_of_a_slab_atom_Å": 0.14, "wavenumbers_cm-1": "907i 76 99 115 184 240 383 390 488 539 730 894 905 1030 1057 1153 1212 1293 1359 1380 1417 1793 2913 2940 2979 3000 3537", "structure_Å": "C1 0.00 0.00 2.39; H2 -1.00 0.39 1.38; H3 1.06 0.28 2.46; H4 -0.56 0.75 2.97; C5 -0.30 -1.38 2.92; H6 -0.12 -1.39 4.01; H7 -1.35 -1.66 2.74; O8 0.47 -2.45 2.34; H9 1.43 -2.24 2.40; Pt(s) 0.05 0.10 0.13; Pt(s) 0.33 -2.74 0.01"}}, "notes": ["In RPBE the reactant lies above the free molecule at this structure, so that method's rates here mean little.", "No barrier was sought between the gas and its adsorbed state."], "run_times": ["a search for a fragment's poses with the learned potential PET-MAD (85 atoms): 684 s on 16 vCPUs (AMD EPYC).", "a search for a step's saddles with the learned potential PET-MAD (85 atoms): 1,179 s on 16 vCPUs (AMD EPYC).", "rev-vdW-DF2 search for a saddle and its ends in our DFT code, with the learned potential PET-MAD choosing the steps (85 atoms): 1,545 s on 16 vCPUs (Intel Xeon).", "rev-vdW-DF2 relaxation of a slab in our DFT code (76 atoms): 85 s on 16 vCPUs (Intel Xeon).", "rev-vdW-DF2 single point on a slab in our DFT code, with a search for lower electronic states, 3 runs (76 to 85 atoms): 26 to 662 s each on 16 vCPUs (AMD EPYC).", "r²SCAN+rVV10 single point on a slab in our DFT code, with a search for lower electronic states, 2 runs (76 to 85 atoms): 201 to 390 s each on 16 vCPUs (AMD EPYC).", "optB88-vdW single point on a slab in our DFT code, with a search for lower electronic states, 2 runs (76 to 85 atoms): 106 to 202 s each on 16 vCPUs (AMD EPYC, Intel Xeon).", "RPBE single point on a slab in our DFT code, with a search for lower electronic states, 2 runs (76 to 85 atoms): 59 to 88 s each on 16 vCPUs (AMD EPYC, Intel Xeon).", "searches for saddles and their ends with a learned potential, and not DFT (85 atoms): 26 s on one shared H100.", "rev-vdW-DF2 force constants of an adsorbate by finite differences in our DFT code, 2 runs (85 atoms): 674 to 1,385 s each on 16 vCPUs (Intel Xeon)."]}